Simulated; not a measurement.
{"formula": "Na3B6O10Br", "space_group": "Pnma", "property": "lattice thermal conductivity", "of": {"temperature_K": 300}, "method": {"name": "harmonic phonons by finite displacements in r²SCAN", "program": "Our DFT code for the forces and phonopy 4.13 for the interpolation, with our own scripts for the force constants and sums", "known_error": "In our tests of r²SCAN, 11 of 136 crystals with a measured structure had an imaginary mode, and in 7 crystals whose lowest mode was at 20i to 73i cm⁻¹, VASP's lay within 9 cm⁻¹ of it."}, "notes": ["The remaining notes are on the crystal's structure and ground state.", "The gap in r²SCAN is typically 20 to 30% too narrow, by our tests."], "caution": "Some of these results are doubtful; see the notes after them.", "structure": {"cell": {"a": 12.805, "b": 9.895, "c": 7.492}, "sites": [["Na", "4a", 0, 0, 0], ["Na", "4b", 0, 0, 0.5], ["Na", "4c", 0.1918, 0.25, 0.0957], ["B", "4c", 0.0064, 0.25, 0.7554], ["B", "4c", 0.182, 0.25, 0.619], ["B", "8d", 0.1607, 0.6186, 0.2491], ["B", "8d", 0.2274, 0.0188, 0.5167], ["O", "4c", 0.1124, 0.25, 0.774], ["O", "4c", 0.2942, 0.25, 0.6817], ["O", "8d", 0.0464, 0.6298, 0.253], ["O", "8d", 0.1646, 0.1296, 0.5108], ["O", "8d", 0.1858, 0.5112, 0.1238], ["O", "8d", 0.2034, 0.5956, 0.4246], ["Br", "4c", 0.4619, 0.25, 0.2894]], "relaxed_in": "r²SCAN", "starting_structure": "a calculated one from the Materials Project"}, "values": {"conductivity_W_per_m_K": null}, "ground_state": {"method": "r²SCAN", "program": "our DFT code", "energy_above_hull_meV_per_atom": 0, "magnetic_order": "none"}, "notes_on_the_results": {"notes": ["No conductivity was calculated, since the Boltzmann equation needs every phonon to be real.", "There are imaginary modes at 2 of the 8 wavevectors that were calculated. The lowest calculated mode is 33i cm⁻¹ at Γ. It has 79% of its kinetic energy on Na and 16% on Br. Na moves furthest. So the crystal would distort at 0 K, unless zero-point motion prevents it. Heat can make such a structure stable, which harmonic phonons can't show.", "The remaining notes are on the crystal's structure and ground state.", "The crystal's relaxation moved far from the starting structure."]}, "run_times": {"this_property": ["Our DFT code, r²SCAN single point, 292 runs: from 17 s (80 atoms, 16 k-points) to 2.2 min (160 atoms, 8 k-points) on 16 vCPUs, summing to 4.4 h.", "Our DFT code, r²SCAN DFPT permittivity and Born charges with their ground state (80 atoms, 12 k-points, further k-points of its own for the field's response): 45 s on 16 vCPUs (Intel Xeon).", "phonopy, phonon spectrum and thermal properties from given force constants (80 atoms): 35 s on 4 vCPUs (AMD EPYC).", "phonopy, phonon density of states from given force constants (80 atoms): 9 s on 4 vCPUs (AMD EPYC).", "Together these used 71 vCPU-hours."]}}